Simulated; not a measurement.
{"formula": "Mg2Ni3Ga", "space_group": "R-3m", "property": "plasma frequency and Fermi velocity", "method": {"name": "r²SCAN", "program": "The DFT code and BoltzTraP2 26.3.1", "known_error": "In our tests on 28 metals, its plasma frequencies missed the measured ones by 13% in the median and were mostly too high, most of all in the magnets Fe and FeSn, at 1.7 and 2.6 times the measured."}, "notes": ["BoltzTraP2 interpolated the bands from 670 irreducible k-points. The sums over the Fermi surface are at 300 K, without spin–orbit coupling. The plasma frequency is Drude's, unscreened. All electrons are taken to have one mean free path λ, which isn't calculated. Correlations that make electrons heavier are left out."], "structure": {"cell": {"a": 4.971, "c": 11.385}, "sites": [["Mg", "6c", 0, 0, 0.3766], ["Ni", "9d", 0.5, 0, 0.5], ["Ga", "3a", 0, 0, 0]], "relaxed_in": "r²SCAN", "starting_structure": "a calculated one from the Open Quantum Materials Database"}, "values": {"plasma_frequency_eV": 3.82, "rms_fermi_velocity_1e5_m_per_s": 4.55, "resistivity_times_mean_free_path_1e-16_ohm_m2": 15.8, "lowest_plasma_frequency_eV": 3.21, "highest_plasma_frequency_eV": 4.82, "resistivity_times_mean_free_path_along_best_axis_1e-16_ohm_m2": 10.2, "resistivity_times_mean_free_path_along_worst_axis_1e-16_ohm_m2": 21.7}, "ground_state": {"method": "r²SCAN", "program": "dft", "energy_above_hull_meV_per_atom": 0, "magnetic_order": "none"}, "notes_on_the_results": {"notes": ["The plasma frequency is 3.21 eV in the ab plane and 4.82 along c, with a root mean square of 3.82. On their own k-mesh, these sums have 0.37 states per eV and atom at the Fermi level.", "The resistivity times λ is 21.7 × 10⁻¹⁶ Ω m² in the ab plane and 10.2 along c, with a harmonic mean of 15.8."]}, "run_times": {"this_property": ["r²SCAN single point with band energies, 4 runs (6 atoms, 8×8×8 k-mesh): from 13 s (bands at 111 k-points) to 19 s (bands at 320 k-points) on 4 vCPUs (AMD EPYC), summing to 64 s.", "r²SCAN single point with band energies (6 atoms, 8×8×8 k-mesh, bands at 670 k-points): 11 s on 16 vCPUs (AMD EPYC).", "BoltzTraP2, band interpolation and Boltzmann transport, 3 runs (6 atoms, 4 bands): from 3 s (111 irreducible k-points) to 7 s (670 irreducible k-points) on 4 vCPUs (AMD EPYC), summing to 14 s.", "Together these used 8.1 vCPU-minutes."]}}